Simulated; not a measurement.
{"material": "VNi₂Ga on AlGaSb₂(001)", "family": "metallic compounds on III–V and II–VI semiconductors", "design": {"semiconductor": "AlGaSb2", "face": "(001)", "contact": "VNi2Ga"}, "name": "VNi₂Ga on AlGaSb₂(001)", "semiconductor": "AlGaSb2", "semiconductor_face": "(001)", "contact": "VNi2Ga", "contact_structure": "relaxed from COD 1522462", "contact_space_group": "Fm-3m", "spin": "none, so any magnetic order is left out", "terminating_element": null, "segregated_element": null, "method": "Periodic cells of alternating semiconductor and contact, each with two interfaces and its own orientation of the contact, which takes the strain. The learned potential PET-MAD chose each cell's endings and arrangement. Our DFT code then relaxed all but the semiconductor's middle in r²SCAN (PAW, 480 eV). A barrier joins r²SCAN's Fermi level to the bulk's HSE06 band edges through the electrostatic potential in that middle, with spin–orbit coupling in the valence edge. It and the interface energy are means of the cell's two interfaces. The interface energy is against the bulk semiconductor and the strained contact, whose strain energy is the learned potential's, at the chemical potentials given, which are in the middle of any range that is left free, and against the pure element for any added atoms. That with no reservoir has each cell at the potentials that favour it least, of those that the two crystals allow with the difference between the two mixed elements held as given. A relaxation has settled once its forces are under 0.12 eV/Å and the next step promises under 0.03 eV, or once they are under 0.35 eV/Å and two steps have gained under 0.03 eV.", "check_against_measurements": {"summary": "This method failed its comparison with measurements on such contacts. Against 47 published barriers of cleanly laid contacts on III–V crystals, nearly all pure metals and two on an antimony-covered face, it was 0.30 eV off (root mean square), and 0.19 eV too low on average. The difference between two contacts on one crystal was 0.22 eV off, which is worse than the 0.17 eV of predicting none, though the difference between two semiconductors under one metal did beat that. These compounds, the ordered alloys and interface energies are unchecked. So these values are this method's, and aren't known to be a real contact's.", "properties": {}}, "notes": ["with one cell, the barrier is that of the arrangement found, and another search could give a different one", "every interface is clean and at 0 K; the search lets the outer 3 to 4 Å of each crystal mix, which for a reactive metal can take up most or all of the contact, as that may be only 11 Å thick", "the search is short and can miss the lowest arrangement, and the barriers have no image lowering or band bending", "the k-mesh is shifted to leave out the zone's centre, so states at a band's very edge aren't sampled; a negative barrier means that the Fermi level lies in the band, and its size is rough", "VASP supplied the band edges' small steps from the k-mesh to the true extrema, and the spin–orbit shift", "the two mixed elements' chemical potentials differ as the energies of formation of AlSb and GaSb do, or as nearly as the contact allows", "AlGaSb₂ is an ordered crystal, which stands for the alloy with equal parts", "a parent compound's calculated gap is 0.2 to 0.4 eV too narrow, so this crystal's is probably narrower than the real alloy's"], "caution": "Some of these results are doubtful; see the notes after them.", "electron_barrier_eV": 0.5, "hole_barrier_eV": 0.34, "hse06_band_gap_eV": 0.85, "interface_energy_J_per_m2": 0.72, "interface_energy_with_no_reservoir_J_per_m2": 1.03, "values_are": "means over the cells", "cells_without_a_result": 0, "barrier_standard_error_eV": 0.14, "barrier_standard_error_is": "from the 0.14 eV by which such a contact's cells usually scatter", "chemical_potentials_against_the_elements_eV": {"Al": -0.3, "Ga": -0.23, "Sb": -0.23, "V": -0.49, "Ni": -0.25}, "cells": [{"contact_face": "(100)", "contact_strains_percent": [-4.0, -4.0], "area_angstrom2": 76.0, "formula": "Al23Ga40Ni50Sb34V21", "electron_barrier_eV": 0.5, "hole_barrier_eV": 0.34, "interface_energy_J_per_m2": 0.72, "k_mesh": [4, 4, 1], "largest_force_eV_per_angstrom": 0.051, "relaxation_settled": true, "thickest_mixed_layer_angstrom": 0.6, "contact_atoms": 95, "contact_atoms_over_3.6_angstrom_from_the_semiconductors": 57, "structure_from_the_learned_potential": {"lattice_angstrom": [[8.716, 0.0, 0.0], [0.0, 8.716, 0.0], [-3.576, -3.515, 41.37]], "species": ["Ni", "Ni", "Ni", "Ni", "Ni", "Ni", "Ni", "Ni", "Ni", "Ni", "Ga", "V", "Ga", "Ga", "V", "Ga", "Ga", "V", "V", "V", "Ni", "Ni", "Ni", "Ni", "Ni", "Ni", "Ni", "Ni", "Ni", "Sb", "Al", "Al", "Al", "Ni", "Al", "Al", "Sb", "Al", "Sb", "Sb", "Sb", "Sb", "Ga", "Ga", "Ga", "Ga", "Sb", "Sb", "Sb", "Sb", "Al", "Al", "Al", "Al", "Sb", "Sb", "Sb", "Sb", "Ga", "Ga", "Ga", "Ga", "Sb", "Sb", "Sb", "Sb", "Al", "Al", "Al", "Al", "Sb", "Sb", "Sb", "Sb", "Ga", "Ga", "Ga", "Ga", "Sb", "Sb", "Sb", "Sb", "Al", "Al", "Al", "Al", "Sb", "Sb", "Sb", "Sb", "Ga", "Ga", "Ga", "Ga", "Sb", "Sb", "Sb", "Sb", "V", "Ga", "Al", "Ga", "Al", "Al", "Al", "Ga", "Al", "Ga", "Ni", "Ni", "Ni", "Ni", "Ni", "Ni", "Ni", "Ni", "Ni", "Ni", "Ga", "V", "V", "Ga", "Ga", "V", "Ga", "V", "Ga", "V", "Ni", "Ni", "Ni", "Ni", "Ni", "Ni", "Ni", "Ni", "Ni", "Ni", "V", "V", "V", "V", "V", "Ga", "Ga", "Ga", "Ga", "Ga", "Ni", "Ni", "Ni", "Ni", "Ni", "Ni", "Ni", "Ni", "Ni", "Ni", "V", "V", "V", "V", "V", "Ga", "Ga", "Ga", "Ga", "Ga"], "cartesian_positions_angstrom": [[4.582, 3.528, -16.14], [7.203, 2.735, -16.016], [8.048, 5.313, -16.007], [5.448, 6.257, -16.062], [6.316, 0.037, -15.987], [3.8, 0.963, -15.926], [0.13, 7.965, -15.894], [2.772, 7.068, -15.909], [1.788, 4.438, -15.921], [0.98, 1.965, -15.84], [6.245, 4.451, -14.638], [3.684, 5.288, -14.591], [2.882, 2.734, -14.562], [7.956, 1.04, -14.456], [1.942, 0.098, -14.493], [4.59, 7.951, -14.439], [0.99, 6.181, -14.416], [5.5, 1.906, -14.401], [7.17, 6.966, -14.337], [8.723, 3.718, -14.042], [1.227, 1.835, -13.089], [5.342, 6.129, -13.025], [2.829, 6.888, -13.026], [4.552, 3.611, -12.949], [0.089, 8.117, -12.993], [2.166, 4.428, -12.973], [3.744, 1.05, -12.95], [6.265, 0.106, -12.737], [0.265, 5.81, -12.132], [6.838, 4.302, -11.919], [7.999, 1.438, -11.772], [4.497, 7.792, -11.558], [5.393, 1.86, -11.406], [0.495, 3.501, -11.4], [7.127, 7.106, -11.381], [2.764, 2.765, -11.328], [1.899, -0.032, -11.35], [2.392, 5.646, -10.918], [0.133, 6.463, -9.362], [0.182, 2.235, -9.257], [4.49, 6.444, -9.235], [4.23, 2.15, -9.079], [0.042, -0.017, -7.776], [-0.051, 4.367, -7.719], [4.319, -0.112, -7.673], [4.398, 4.312, -7.641], [6.537, 8.716, -6.152], [6.537, 4.358, -6.152], [2.179, 0.0, -6.152], [2.179, 4.358, -6.152], [6.537, 6.537, -4.608], [6.537, 2.179, -4.608], [2.179, 6.537, -4.608], [2.179, 2.179, -4.608], [8.716, 6.537, -3.064], [0.0, 2.179, -3.064], [4.358, 6.537, -3.064], [4.358, 2.179, -3.064], [0.0, 0.0, -1.532], [0.0, 4.358, -1.532], [4.358, 0.0, -1.532], [4.358, 4.358, -1.532], [6.537, 8.716, 0.0], [6.537, 4.358, 0.0], [2.179, 0.0, 0.0], [2.179, 4.358, 0.0], [6.537, 6.537, 1.544], [6.537, 2.179, 1.544], [2.179, 6.537, 1.544], [2.179, 2.179, 1.544], [8.716, 6.537, 3.088], [0.0, 2.179, 3.088], [4.358, 6.537, 3.088], [4.358, 2.179, 3.088], [0.0, 0.0, 4.62], [0.0, 4.358, 4.62], [4.358, 0.0, 4.62], [4.358, 4.358, 4.62], [6.537, 8.716, 6.152], [6.537, 4.358, 6.152], [2.179, 0.0, 6.152], [2.179, 4.358, 6.152], [6.568, 6.534, 7.679], [6.512, 2.19, 7.709], [2.14, 6.531, 7.666], [2.208, 2.177, 7.698], [4.344, 6.535, 9.145], [0.009, 2.223, 9.219], [0.006, 6.552, 9.252], [4.351, 2.188, 9.321], [8.584, 0.081, 10.757], [4.276, 8.65, 10.761], [4.418, 4.444, 10.785], [0.108, 4.358, 10.808], [6.467, 8.012, 12.182], [2.069, 8.545, 12.261], [6.617, 4.28, 12.308], [2.258, 4.831, 12.424], [1.939, 6.898, 14.42], [6.243, 2.687, 14.515], [5.378, 0.019, 14.561], [8.069, 7.924, 14.591], [2.674, 0.922, 14.621], [3.528, 3.622, 14.636], [7.065, 5.374, 14.684], [4.407, 6.181, 14.72], [0.105, 1.827, 14.77], [0.958, 4.41, 14.812], [4.481, 1.816, 15.883], [0.147, 6.221, 16.125], [3.54, 7.939, 16.09], [5.334, 4.415, 16.143], [7.052, 0.924, 16.099], [6.227, 7.073, 16.151], [1.034, 0.016, 16.156], [1.886, 2.634, 16.162], [7.863, 3.553, 16.184], [2.71, 5.311, 16.305], [5.302, 0.106, 17.655], [2.764, 0.931, 17.689], [6.168, 2.652, 17.699], [3.619, 3.494, 17.684], [0.098, 1.788, 17.669], [7.936, 7.924, 17.711], [7.075, 5.321, 17.705], [4.475, 6.204, 17.747], [1.858, 7.068, 17.731], [0.956, 4.422, 17.744], [6.21, 7.098, 19.224], [2.721, 5.272, 19.175], [7.938, 3.524, 19.185], [4.446, 1.789, 19.306], [0.99, 0.098, 19.22], [1.845, 2.653, 19.204], [7.069, 0.939, 19.227], [3.593, 7.955, 19.281], [0.11, 6.19, 19.233], [5.327, 4.401, 19.198], [7.081, 5.293, 20.723], [3.578, 3.561, 20.777], [0.105, 1.823, 20.784], [5.349, 0.063, 20.799], [1.833, 7.037, 20.777], [2.681, 0.945, 20.834], [7.965, 7.929, 20.777], [4.463, 6.147, 20.727], [0.972, 4.42, 20.752], [6.226, 2.699, 20.763], [3.594, 7.865, 22.275], [0.054, 6.159, 22.318], [5.383, 4.452, 22.311], [1.807, 2.712, 22.362], [7.1, 0.966, 22.307], [7.932, 3.605, 22.339], [4.493, 1.841, 22.266], [0.929, 0.064, 22.4], [6.216, 6.978, 22.275], [2.733, 5.289, 22.295], [4.493, 6.178, 23.863], [0.954, 4.446, 23.851], [6.194, 2.697, 23.867], [2.755, 0.943, 23.793], [7.885, 7.895, 23.881], [0.051, 1.826, 23.895], [5.336, 0.06, 23.778], [1.88, 6.998, 23.818], [7.059, 5.336, 23.969], [3.627, 3.565, 23.819]]}, "structure_relaxed_in_r2scan": {"lattice_angstrom": [[8.716, 0.0, 0.0], [0.0, 8.716, 0.0], [-3.567, -3.52, 41.409]], "species": ["Ni", "Ni", "Ni", "Ni", "Ni", "Ni", "Ni", "Ni", "Ni", "Ni", "Ga", "V", "Ga", "Ga", "V", "Ga", "Ga", "V", "V", "V", "Ni", "Ni", "Ni", "Ni", "Ni", "Ni", "Ni", "Ni", "Ni", "Sb", "Al", "Al", "Al", "Ni", "Al", "Al", "Sb", "Al", "Sb", "Sb", "Sb", "Sb", "Ga", "Ga", "Ga", "Ga", "Sb", "Sb", "Sb", "Sb", "Al", "Al", "Al", "Al", "Sb", "Sb", "Sb", "Sb", "Ga", "Ga", "Ga", "Ga", "Sb", "Sb", "Sb", "Sb", "Al", "Al", "Al", "Al", "Sb", "Sb", "Sb", "Sb", "Ga", "Ga", "Ga", "Ga", "Sb", "Sb", "Sb", "Sb", "Al", "Al", "Al", "Al", "Sb", "Sb", "Sb", "Sb", "Ga", "Ga", "Ga", "Ga", "Sb", "Sb", "Sb", "Sb", "V", "Ga", "Al", "Ga", "Al", "Al", "Al", "Ga", "Al", "Ga", "Ni", "Ni", "Ni", "Ni", "Ni", "Ni", "Ni", "Ni", "Ni", "Ni", "Ga", "V", "V", "Ga", "Ga", "V", "Ga", "V", "Ga", "V", "Ni", "Ni", "Ni", "Ni", "Ni", "Ni", "Ni", "Ni", "Ni", "Ni", "V", "V", "V", "V", "V", "Ga", "Ga", "Ga", "Ga", "Ga", "Ni", "Ni", "Ni", "Ni", "Ni", "Ni", "Ni", "Ni", "Ni", "Ni", "V", "V", "V", "V", "V", "Ga", "Ga", "Ga", "Ga", "Ga"], "cartesian_positions_angstrom": [[4.558, 3.53, -16.128], [7.172, 2.744, -16.034], [8.035, 5.326, -16.038], [5.411, 6.263, -16.085], [6.3, 0.04, -15.992], [3.786, 0.977, -15.966], [0.144, 8.011, -15.905], [2.737, 7.051, -15.924], [1.796, 4.453, -15.933], [0.985, 1.959, -15.876], [6.235, 4.467, -14.658], [3.674, 5.297, -14.555], [2.873, 2.734, -14.564], [7.946, 1.062, -14.464], [1.947, 0.111, -14.51], [4.558, 7.956, -14.461], [0.956, 6.18, -14.419], [5.472, 1.908, -14.415], [7.149, 7.001, -14.414], [8.75, 3.695, -14.101], [1.231, 1.815, -13.101], [5.384, 6.152, -13.049], [2.77, 6.934, -13.023], [4.564, 3.601, -12.938], [0.108, 8.114, -13.016], [2.157, 4.431, -12.988], [3.746, 1.03, -12.919], [6.259, 0.095, -12.774], [0.291, 5.835, -12.076], [6.881, 4.294, -11.995], [8.024, 1.384, -11.771], [4.489, 7.774, -11.58], [5.425, 1.86, -11.422], [0.49, 3.468, -11.433], [7.128, 7.115, -11.419], [2.773, 2.77, -11.337], [1.899, -0.016, -11.32], [2.398, 5.654, -10.921], [0.09, 6.444, -9.376], [0.207, 2.247, -9.242], [4.449, 6.442, -9.216], [4.291, 2.164, -9.09], [0.038, -0.021, -7.787], [-0.046, 4.358, -7.7], [4.311, -0.098, -7.672], [4.4, 4.317, -7.624], [6.537, 8.716, -6.152], [6.537, 4.358, -6.152], [2.179, 0.0, -6.152], [2.179, 4.358, -6.152], [6.537, 6.537, -4.608], [6.537, 2.179, -4.608], [2.179, 6.537, -4.608], [2.179, 2.179, -4.608], [8.716, 6.537, -3.064], [0.0, 2.179, -3.064], [4.358, 6.537, -3.064], [4.358, 2.179, -3.064], [0.0, 0.0, -1.532], [0.0, 4.358, -1.532], [4.358, 0.0, -1.532], [4.358, 4.358, -1.532], [6.537, 8.716, 0.0], [6.537, 4.358, 0.0], [2.179, 0.0, 0.0], [2.179, 4.358, 0.0], [6.537, 6.537, 1.544], [6.537, 2.179, 1.544], [2.179, 6.537, 1.544], [2.179, 2.179, 1.544], [8.716, 6.537, 3.088], [0.0, 2.179, 3.088], [4.358, 6.537, 3.088], [4.358, 2.179, 3.088], [0.0, 0.0, 4.62], [0.0, 4.358, 4.62], [4.358, 0.0, 4.62], [4.358, 4.358, 4.62], [6.537, 8.716, 6.152], [6.537, 4.358, 6.152], [2.179, 0.0, 6.152], [2.179, 4.358, 6.152], [6.574, 6.534, 7.696], [6.52, 2.193, 7.716], [2.146, 6.53, 7.689], [2.211, 2.176, 7.703], [4.356, 6.541, 9.178], [0.018, 2.209, 9.213], [0.005, 6.547, 9.285], [4.357, 2.203, 9.315], [8.587, 0.082, 10.783], [4.274, 8.677, 10.774], [4.423, 4.438, 10.807], [0.137, 4.328, 10.817], [6.478, 7.982, 12.214], [2.078, 8.642, 12.279], [6.624, 4.193, 12.303], [2.269, 4.843, 12.423], [1.941, 6.904, 14.411], [6.226, 2.665, 14.519], [5.356, 0.004, 14.598], [8.071, 7.906, 14.599], [2.688, 0.949, 14.624], [3.524, 3.644, 14.666], [7.064, 5.375, 14.663], [4.396, 6.18, 14.76], [0.106, 1.81, 14.758], [0.961, 4.422, 14.8], [4.473, 1.833, 15.909], [0.158, 6.223, 16.121], [3.497, 7.932, 16.103], [5.366, 4.416, 16.134], [7.052, 0.91, 16.105], [6.241, 7.065, 16.173], [1.045, 0.025, 16.154], [1.858, 2.638, 16.174], [7.879, 3.543, 16.144], [2.66, 5.34, 16.324], [5.293, 0.106, 17.633], [2.748, 0.928, 17.688], [6.181, 2.667, 17.662], [3.621, 3.5, 17.663], [0.085, 1.792, 17.686], [7.947, 7.937, 17.698], [7.084, 5.313, 17.7], [4.468, 6.194, 17.73], [1.845, 7.074, 17.754], [0.94, 4.424, 17.729], [6.205, 7.099, 19.187], [2.726, 5.254, 19.162], [7.91, 3.533, 19.218], [4.466, 1.789, 19.28], [0.991, 0.096, 19.242], [1.848, 2.671, 19.192], [7.038, 0.947, 19.223], [3.615, 7.949, 19.261], [0.098, 6.189, 19.234], [5.326, 4.4, 19.193], [7.064, 5.308, 20.76], [3.588, 3.556, 20.778], [0.095, 1.825, 20.779], [5.345, 0.064, 20.804], [1.844, 7.036, 20.779], [2.7, 0.952, 20.82], [7.949, 7.931, 20.771], [4.46, 6.151, 20.734], [0.974, 4.427, 20.752], [6.204, 2.696, 20.787], [3.604, 7.883, 22.31], [0.056, 6.173, 22.318], [5.366, 4.451, 22.335], [1.829, 2.712, 22.364], [7.085, 0.956, 22.326], [7.938, 3.601, 22.322], [4.481, 1.818, 22.321], [0.937, 0.075, 22.373], [6.203, 7.001, 22.304], [2.729, 5.282, 22.313], [4.481, 6.172, 23.874], [0.951, 4.446, 23.848], [6.203, 2.705, 23.874], [2.728, 0.944, 23.819], [7.908, 7.898, 23.872], [0.054, 1.823, 23.902], [5.338, 0.062, 23.825], [1.876, 7.006, 23.827], [7.067, 5.332, 23.966], [3.625, 3.569, 23.856]]}}], "notes_on_the_results": {"notes": ["the search could add or remove atoms at the chemical potentials given, as if from a reservoir, and the interface energy includes what that gained; had the two crystals been their only source, with pure elements left over or the alloy's proportions shifted, the same cells would give 1.03 J/m², or less if those elements reacted in turn", "along (001) this ordered alloy is a stack of pure planes, and the search tried only three of each face's four endings, so which parent compound's layer meets the contact, and a surplus of up to a plane, may come from that limit or from only a slight preference"]}, "run_times": ["structure search with the learned potential PET-MAD (168 atoms): 1,175 s on 16 vCPUs (AMD EPYC).", "r²SCAN relaxation in our DFT code (168 atoms): 228 s on 16 vCPUs (AMD EPYC).", "r²SCAN single point in our DFT code (168 atoms): 1,799 s on 60 vCPUs (Intel Xeon)."]}